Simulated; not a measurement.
{"formula": "CeInGa2I6", "space_group": "R3", "property": "magnetic ordering temperature, exchange couplings and magnons", "method": {"name": "r²SCAN+U (U = 1 eV on Ce) fit to collinear orders' energies, with a classical Monte Carlo", "program": "The DFT code and UppASD 6.0.2", "known_error": "Our tests had too few crystals with such spins to give its error."}, "notes": ["These values belong to the calculated collinear order, which may well not be the real one, and another order would have others.", "The couplings are from the energies of collinear orders, with the relaxed crystal held. 10 runs were made, in cells of up to 40 atoms. The k-meshes have 6 to 16 points.", "The remaining notes are on the crystal's structure and ground state.", "In our tests on UO₂, CeO₂ and CeF₃, the gap in r²SCAN+U was about 1 to 3 eV too narrow (against the measured gaps in Chen and Kaltsoyannis, J. Phys. Chem. C 126, 11426, 2022; Lukens et al., Chemical Science, 2023; and Itoh et al., Journal of Luminescence, 2009).", "r²SCAN+U can choose the wrong magnetic order, or give one to a crystal that really has none."], "caution": "Some of these results are doubtful; see the notes after them.", "values": {"curie_temperature_K": null}, "structure": {"cell": {"a": 8.233, "c": 22.56}, "sites": [["Ce", "3a", 0, 0, 0], ["In", "3a", 0, 0, 0.4925], ["Ga", "3a", 0, 0, 0.186], ["Ga", "3a", 0, 0, 0.6794], ["I", "9b", 0.0166, 0.3346, 0.5934], ["I", "9b", 0.0484, 0.6946, 0.7558]], "relaxed_in": "r²SCAN+U (U = 1 eV on Ce)", "starting_structure": "a calculated one from the Alexandria database"}, "ground_state": {"method": "r²SCAN+U", "program": "dft", "energy_above_hull_meV_per_atom": 85, "magnetic_order": "ferromagnetic", "kind_of_order_is_decided_in_this_method": false}, "notes_on_the_results": {"notes": ["The fit is too poor for any of the figures below to be given as a value. Such a misfit comes from couplings of more than two spins, from orbitals that are filled differently in different orders, or from longer couplings than could be fitted.", "They are fitted to E = −Σ J e·e over pairs of unit vectors, so a positive J favours parallel spins. There are 2 couplings, out to 8.9 Å, which take in those of longer bonds. The fit misses the energies by 0.01 meV per spin, where those energies span 0.06 meV per spin. The spins are Ce 1.0 μB, by the orders' net moments. Spin–orbit coupling is left out, and the functional describes the f moments of Ce badly, so what follows may be far from the truth.", "No coupling reaches 0.01 meV, so its spins are as good as free, and there are no values.", "The remaining notes are on the crystal's structure and ground state.", "The magnetic order is undecided, since the lowest states are too close to rank with confidence. The spins lie 8.2 Å or more apart and hardly couple, so they would be paramagnetic at all but the lowest temperatures."]}, "run_times": {"this_property": ["r²SCAN+U single point, 8 runs (spin-polarised): from 29 s (20 atoms, 12 k-points) to 6.1 min (40 atoms, 6 k-points) on 16 vCPUs, summing to 26 min.", "r²SCAN+U single point, 2 runs (20 atoms, 16 k-points, spin-polarised): 1.9 to 2.7 min each on 4 vCPUs (Intel Xeon).", "Together these used 7.3 vCPU-hours."]}}